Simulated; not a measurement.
{"formula": "Ca2(CN2)F2", "space_group": "P-3m1", "property": "Bader charges", "method": {"name": "r²SCAN, with Bader's analysis of the density", "program": "our DFT code", "known_error": "In our tests on over 100 crystals, our DFT code's and VASP's mean charges of an element differed by 0.01 e in the median, and by about 0.3 e at most, in perchlorates, where our DFT code's match a calculation with all the electrons."}, "notes": ["A Bader charge is not an oxidation state: in a salt it's usually smaller, and in an alloy it also counts how the atoms share the space.", "Our own script averages the atoms' charges, and gives any maximum of the density on a bond between two like atoms of a non-metal or metalloid to those atoms.", "The remaining notes are on the crystal's structure and ground state.", "The gap in r²SCAN is typically 20 to 30% too narrow, by our tests."], "structure": {"cell": {"a": 3.751, "c": 8.11}, "sites": [["Ca", "2d", "1/3", "2/3", 0.3005], ["C", "1a", 0, 0, 0], ["N", "2c", 0, 0, 0.1514], ["F", "2d", "1/3", "2/3", 0.5953]], "relaxed_in": "r²SCAN", "starting_structure": "a calculated one, made by putting other elements into a structure from the Materials Project or the Crystallography Open Database and relaxing it with the learned potential PET-OMat"}, "values": {"mean_charges_e": {"Ca": 1.65, "C": 1.73, "N": -1.67, "F": -0.85}, "mean_basin_volumes_Å3": {"Ca": 11.9, "C": 7.7, "N": 19.2, "F": 14.4}}, "ground_state": {"method": "r²SCAN", "program": "our DFT code", "energy_above_hull_meV_per_atom": 11, "magnetic_order": "none"}, "run_times": {"this_property": ["Our DFT code, r²SCAN single point with Bader charges (7 atoms, 450 k-points): 8 s on 4 vCPUs (AMD EPYC)."]}}